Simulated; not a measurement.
{"formula": "La7TcCl12", "space_group": "R-3", "property": "effective masses", "method": {"name": "r²SCAN+rVV10 without spin–orbit coupling or phonons, as the bare bands' conductivity masses, averaged over each edge's carriers at 300 K", "program": "The DFT code and BoltzTraP2 26.3.1", "known_error": "We have no test on magnets, whose masses depend strongly on the functional."}, "notes": ["A carrier's mass is the harmonic mean over directions.", "The distance to the next band is the least at one k-point, among the states within 0.1 eV of the edge.", "The moments are held in their order, which a real crystal may have lost at 300 K. Another order, even of nearly the same energy, can halve or double a heavy mass.", "The remaining notes are on the crystal's structure and ground state.", "r²SCAN+rVV10 can choose the wrong magnetic order, or give one to a crystal that really has none."], "caution": "Some of these results are doubtful; see the notes after them.", "values": {"electron_mass_mₑ": 2.5, "electron_masses_by_direction_mₑ": {"in the ab plane": 47, "along c": 0.85}, "electron_density_of_states_mass_mₑ": 6.1, "effective_density_of_conduction_states_at_300_K_per_cm3": 3.7e+20, "distance_to_the_next_conduction_band_of_its_spin_eV": 0.03, "hole_mass_mₑ": 1.5, "hole_masses_by_direction_mₑ": {"in the ab plane": 11, "along c": 0.55}, "hole_density_of_states_mass_mₑ": 3.9, "effective_density_of_valence_states_at_300_K_per_cm3": 1.9e+20, "distance_to_the_next_valence_band_of_its_spin_eV": 0.11}, "structure": {"cell": {"a": 15.025, "c": 9.96}, "sites": [["La", "3a", 0, 0, 0], ["La", "18f", 0.0336, 0.1666, 0.3379], ["Tc", "3b", 0, 0, 0.5], ["Cl", "18f", 0.0261, 0.5718, 0.1639], ["Cl", "18f", 0.0387, 0.1771, 0.8472]], "relaxed_in": "r²SCAN+rVV10", "starting_structure": "a calculated one from the Alexandria database"}, "ground_state": {"method": "r²SCAN+rVV10", "program": "dft", "energy_above_hull_meV_per_atom": 54, "magnetic_order": "antiferromagnetic"}, "notes_on_the_results": {"notes": ["The gap of these bands, 0.28 eV, is well under HSE06's, 0.52, so their edges may be other states than the real ones, or have other shapes.", "The magnetic cell is twice as large as the crystal's primitive cell. That folds the bands, so the next band can be the same one, brought from another wavevector.", "The remaining notes are on the crystal's structure and ground state.", "Each spin is spread over several atoms or lies between them. The spin density's absolute value adds up to 2.58 μB per formula unit, and the moments within atomic spheres, without their signs, to 0.77. The state that counts as parallel spins has a net moment of 2.00 μB per formula unit, though part of that state's own spin density is opposed, so that its absolute value adds up to 2.81.", "In r²SCAN+rVV10, a gap as narrow as this crystal's is often half the real one, or less."]}, "run_times": {"this_property": ["r²SCAN+rVV10 single point with band energies, 6 runs (40 atoms, 32 k-points, spin-polarised): from 57 s (bands at 12 k-points) to 9.8 min (bands at 320 k-points) on 16 vCPUs (Intel Xeon), summing to 35 min.", "r²SCAN+rVV10 single point with band energies (40 atoms, 32 k-points, bands at 1 k-point, spin-polarised): 3.6 min on 4 vCPUs (Intel Xeon).", "BoltzTraP2, band interpolation and Boltzmann transport (40 atoms, 28 bands, 611 irreducible k-points): 19 s on 4 vCPUs (Intel Xeon).", "Together these used 9.6 vCPU-hours."]}}